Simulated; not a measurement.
{"formula": "Ca2MgGe2O7", "space_group": "P-42_1m", "property": "band gap under pressure", "method": {"name": "r²SCAN, from cells of slightly less and more volume with the shape and atoms relaxed, at 0 K", "program": "dft", "known_error": "In our tests of r²SCAN on nine mostly stiff crystals without moments, the gap's dE/d ln V was on average 1.0 eV from the measured one and its dE/dP 7 meV per GPa, though a soft crystal's error per GPa can be many times that."}, "notes": ["The remaining notes are on the crystal's structure and ground state.", "The gap in r²SCAN is typically 20 to 30% too narrow, by our tests."], "values": {"gap_slope_with_pressure_meV_per_GPa": 34.6, "gap_slope_with_log_volume_eV": -2.98, "least_direct_gap_slope_with_log_volume_eV": -1.98, "hydrostatic_bulk_modulus_GPa": 86.3}, "structure": {"cell": {"a": 7.982, "c": 5.143}, "sites": [["Ca", "4e", 0.1664, 0.6664, 0.4896], ["Mg", "2a", 0, 0, 0], ["Ge", "4e", 0.3554, 0.8554, 0.0595], ["O", "2c", 0, 0.5, 0.7952], ["O", "4e", 0.3605, 0.8605, 0.7246], ["O", "8f", 0.0864, 0.1726, 0.7775]], "relaxed_in": "r²SCAN", "starting_structure": "a calculated one from the Open Quantum Materials Database"}, "ground_state": {"method": "r²SCAN", "program": "dft", "energy_above_hull_meV_per_atom": 54, "band_gap_eV": 4.32, "magnetic_order": "none"}, "notes_on_the_results": {"notes": ["With 2% less and more volume (steps of 0.02 in ln V), and the shape and atoms relaxed, the pressure changes by +1.80 and −1.65 GPa, which is a bulk modulus of 86.3 GPa. Each 1% of volume changes a by 0.33% and c by 0.34%.", "The r²SCAN gap changes by +59 meV when squeezed and by −61 meV when stretched, so dE/d ln V is −2.98 eV and dE/dP is 34.6 meV per GPa.", "The least direct gap changes by +38 meV when squeezed and by −42 meV when stretched, so its dE/d ln V is −1.98 eV and its dE/dP is 22.9 meV per GPa."]}, "run_times": {"this_property": ["r²SCAN relaxation in a fixed cell, 5 runs (24 atoms, 175 k-points): from 17 s (2 steps) to 36 s (5 steps) on 16 vCPUs (AMD EPYC), summing to 2.2 min.", "r²SCAN single point with band energies, 3 runs (24 atoms, 24 k-points, bands at 32 k-points): 10 to 13 s each on 16 vCPUs (AMD EPYC), summing to 35 s.", "Together these used 45 vCPU-minutes."]}}